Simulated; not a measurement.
{"material": "amorphous SiO₂/largely crystalline HfO₂ with an oxide layer of 50% Ge and 50% Li, at 3.6×10¹⁴ cations/cm²", "family": "thinner and thicker dipole layers between amorphous silica and largely crystalline hafnia", "design": {"dopant": "Li", "codopant": "Ge", "share": 50, "cations": 4}, "added_cations_1e14_per_cm2": {"Ge": 1.81, "Li": 1.81}, "method": "Learned potentials made this structure. NEP89 quenched the two films, and PET-MAD relaxed them, and then, with every mass set to 25 u, melted the middle of the stack at 5000 K, held it at 3200 K for 4.5 ps, cooled it to 1400 K in 9 ps and then to 100 K, and relaxed it. r²SCAN at 500 eV (PAW, Γ point, dipole correction) then relaxed it for up to 12 steps, towards 0.12 eV/Å. Atoms tagged 0 stayed where the potentials put them, and those tagged 2 moved as one body. The undoped stacks' and crystalline oxides' values were calculated beforehand in the DFT code, with the same PAW files. A threshold shift is the vacuum step of a blank, which is the same stack with a layer of HfO₂, less this stack's. The blank's layer has as many cations as this one. What HSE06 adds to the blank is taken from a blank with eight. No cell was tested for whether bonds still join the silica to the hafnia.", "check_against_measurements": "At this dose the method failed its check. With La, Al and Y, mean shifts from the blank were 0.165 V off, where predicting no shift gives 0.166, though the three came out in the measured order. From the stack with no layer, which wasn't the check's zero, they were 0.05 V off. The measured values were interpolated or scaled from other doses, and the other elements and quantities are unchecked at this one. No measured shift was compared for Ge. No measured shift was compared for Li.", "limits": "There is no silicon channel, gate metal or fixed charge, and the layer was put at the interface by hand. The potentials have no explicit long-range electrostatics. PET-MAD's energies favour large dipoles more than r²SCAN's do, so it probably exaggerates differences between layers. The slab's free faces can set its gap. The melt's height is fixed by an assumed volume for each oxide, which the added thickness mostly repeats.", "note": "This is one small glass. Its step scatters from glass to glass by 0.6 to 1.2 V, depending on the layer, so only the mean of many is a prediction. A state's shares are as the DFT code divides it among the atoms, and another division would give other shares.", "zero_of_the_shifts": "The blank only adds HfO₂ to HfO₂, which should shift nothing, yet its vacuum step lies 0.21 ± 0.05 V from that of the stack with no layer, for an unknown cause. So the zero of these shifts is unsure by about that much, and those from the blank were mostly more negative than the measured ones.", "threshold_shift_of_all_cells_V": {"mean": -0.476, "standard_error": 0.076, "cells": 126, "mean_from_the_stack_with_no_layer": -0.257}, "r2SCAN": {"vacuum_step_hafnia_less_silica_eV": -0.37, "slab_gap_eV": 3.484, "highest_filled_state_shares": {"O": 0.95, "Si": 0.0, "Hf": 0.05, "Ge": 0.0, "Li": 0.0}, "lowest_empty_state_shares": {"O": 0.52, "Si": 0.47, "Hf": 0.0, "Ge": 0.0, "Li": 0.01}, "threshold_shift_V": -0.308, "largest_force_left_eV_per_angstrom": 0.1, "dopants": {"Ge": {"effective_coordination_number": 3.94, "oxygen_bond_angstrom": 1.744, "share_of_its_oxygens_on_Si": 0.25, "share_of_its_oxygens_on_Hf": 0.75}, "Li": {"effective_coordination_number": 2.81, "oxygen_bond_angstrom": 1.945, "share_of_its_oxygens_on_Si": 0.5, "share_of_its_oxygens_on_Hf": 0.67}}, "Si_O_Si_bridges": 43, "oxygens_on_one_Si": 9, "O_O_bonds": 0}, "structure_from_the_learned_potentials": {"cell_angstrom": [10.5, 10.5, 28.0], "elements": "O Si O Si O O O O O O Si O Si O O O O Si O Si O O O Si O O Si O O O O Si Si Si O O Si O Si O O O O O O O Si Si Si O Si O Si Si O Si O O O O Si O Si Si O O O O O O Si O O Hf O O O O O O O Hf O O Hf O O Hf Hf Hf Hf O O O O O Hf O O O O O Hf O Hf Hf Hf O Hf O Hf Hf O O O Hf O Hf Hf O O O O Hf O O O O O O Hf O O Hf O O Hf O O Hf Hf O O O O Ge O O Ge Li Li O O", "tags": "100011000101101101011011100110011111000111001110001001111000010000000100112112122211122211122211212112212121122112112112212212222112221121122211111111111", "positions_angstrom": [[1.358, 3.933, 9.688], [8.499, 0.38, 6.704], [6.005, 5.307, 8.296], [9.253, 5.872, 7.239], [4.796, 4.75, 14.997], [5.804, 3.715, 10.661], [2.183, 1.842, 8.485], [8.112, 10.235, 8.147], [0.698, 2.908, 6.564], [6.45, 8.801, 9.294], [9.8, 2.844, 7.412], [10.368, 5.819, 10.594], [0.993, 2.351, 9.547], [5.594, 0.103, 7.678], [1.08, 4.101, 12.292], [6.378, 0.705, 10.24], [1.512, 9.627, 8.153], [6.496, 7.914, 10.638], [10.091, 1.973, 8.748], [9.386, 7.03, 10.116], [2.653, 5.823, 10.978], [7.318, 10.379, 5.692], [6.361, 9.05, 11.831], [3.991, 6.508, 11.63], [5.068, 9.408, 14.949], [7.854, 5.862, 6.407], [1.434, 7.113, 6.39], [9.66, 9.66, 12.894], [2.858, 8.442, 10.065], [1.994, 0.681, 6.124], [9.397, 4.352, 7.778], [0.207, 8.741, 12.094], [0.234, 2.699, 12.438], [1.242, 5.0, 10.929], [0.47, 7.397, 12.943], [10.383, 6.082, 16.323], [5.011, 2.874, 6.489], [5.503, 6.865, 6.189], [4.252, 7.87, 6.197], [7.879, 7.054, 10.778], [1.596, 9.627, 11.996], [0.651, 1.859, 11.066], [9.069, 6.907, 8.503], [4.816, 9.271, 5.481], [10.158, 8.386, 10.578], [3.587, 7.895, 12.395], [5.732, 5.343, 13.822], [2.5, 8.381, 8.545], [2.096, 2.129, 6.88], [8.59, 2.023, 6.682], [3.036, 9.136, 11.506], [5.71, 4.23, 5.908], [5.738, 3.947, 9.173], [8.529, 4.193, 13.785], [6.896, 4.232, 13.442], [5.703, 0.035, 11.622], [9.087, 5.671, 13.892], [1.685, 7.072, 8.009], [0.053, 6.23, 6.271], [9.991, 10.393, 6.398], [1.025, 9.971, 6.623], [4.681, 5.449, 12.606], [6.66, 10.376, 8.86], [6.28, 5.552, 6.695], [3.852, 8.416, 7.664], [5.303, 1.534, 5.607], [3.381, 3.003, 6.455], [5.571, 2.79, 8.034], [1.128, 8.597, 5.795], [0.45, 1.733, 13.708], [5.718, 0.02, 6.055], [2.946, 6.941, 5.704], [1.484, 2.41, 18.068], [6.184, 0.659, 14.909], [6.447, 9.228, 20.699], [6.286, 2.125, 16.343], [8.535, 8.404, 15.454], [6.444, 3.981, 20.7], [8.306, 5.375, 18.878], [8.197, 3.655, 22.511], [8.197, 8.906, 22.512], [4.695, 5.095, 20.994], [0.802, 9.142, 15.116], [1.091, 0.051, 18.902], [10.235, 1.476, 18.378], [9.946, 9.229, 20.696], [1.203, 1.212, 22.459], [8.195, 10.344, 20.986], [10.103, 6.135, 18.274], [2.945, 0.606, 18.065], [6.304, 1.037, 18.258], [9.949, 1.254, 20.505], [4.697, 1.212, 22.458], [2.943, 3.982, 20.701], [4.093, 10.349, 11.406], [9.837, 0.383, 16.723], [4.697, 10.343, 20.987], [4.791, 10.395, 18.846], [1.194, 3.653, 22.519], [3.073, 0.604, 16.098], [5.205, 6.916, 10.605], [6.446, 6.505, 20.509], [2.945, 7.759, 22.091], [10.1, 8.084, 18.169], [2.945, 2.506, 22.086], [2.984, 3.859, 18.391], [9.946, 2.508, 22.087], [6.866, 4.81, 16.799], [9.991, 0.203, 14.551], [1.192, 8.906, 22.513], [1.196, 5.093, 20.994], [10.07, 7.197, 14.741], [8.033, 0.573, 14.538], [2.948, 1.259, 20.499], [8.153, 0.047, 18.877], [2.786, 9.154, 15.636], [4.692, 3.653, 22.515], [6.416, 6.005, 18.311], [6.382, 8.077, 15.748], [9.949, 3.978, 20.7], [8.189, 1.216, 22.456], [7.278, 7.726, 17.654], [1.202, 6.465, 22.463], [1.195, 10.345, 20.986], [2.829, 8.989, 17.541], [2.95, 6.509, 20.506], [2.944, 9.233, 20.704], [9.946, 6.504, 20.509], [8.198, 6.464, 22.464], [6.359, 6.76, 14.27], [8.729, 9.218, 17.423], [6.444, 1.255, 20.5], [4.697, 8.902, 22.512], [6.447, 7.756, 22.091], [2.994, 7.186, 15.125], [8.339, 2.515, 17.977], [9.946, 7.761, 22.088], [4.67, 5.071, 18.904], [6.73, 10.134, 16.747], [6.444, 2.507, 22.084], [8.198, 5.094, 20.991], [4.696, 6.462, 22.468], [2.83, 4.854, 16.76], [4.267, 2.292, 18.202], [1.226, 5.118, 18.912], [3.845, 5.917, 15.896], [9.161, 3.242, 12.594], [5.902, 1.051, 12.863], [7.635, 3.304, 16.576], [6.536, 2.806, 12.088], [2.822, 7.905, 19.048], [8.693, 3.353, 15.191], [5.084, 6.872, 16.823]]}, "structure_after_r2SCAN": {"cell_angstrom": [10.5, 10.5, 28.0], "elements": "O Si O Si O O O O O O Si O Si O O O O Si O Si O O O Si O O Si O O O O Si Si Si O O Si O Si O O O O O O O Si Si Si O Si O Si Si O Si O O O O Si O Si Si O O O O O O Si O O Hf O O O O O O O Hf O O Hf O O Hf Hf Hf Hf O O O O O Hf O O O O O Hf O Hf Hf Hf O Hf O Hf Hf O O O Hf O Hf Hf O O O O Hf O O O O O O Hf O O Hf O O Hf O O Hf Hf O O O O Ge O O Ge Li Li O O", "tags": "100011000101101101011011100110011111000111001110001001111000010000000100112112122211122211122211212112212121122112112112212212222112221121122211111111111", "positions_angstrom": [[1.354, 3.923, 9.676], [8.499, 0.38, 6.704], [6.005, 5.307, 8.296], [9.253, 5.872, 7.239], [4.887, 4.631, 14.925], [5.854, 3.701, 10.654], [2.183, 1.842, 8.485], [8.112, 10.235, 8.147], [0.698, 2.908, 6.564], [6.459, 8.791, 9.281], [9.8, 2.844, 7.412], [10.379, 5.785, 10.58], [1.0, 2.342, 9.544], [5.594, 0.103, 7.678], [1.138, 4.058, 12.28], [6.38, 0.694, 10.24], [1.512, 9.627, 8.153], [6.517, 7.897, 10.623], [10.091, 1.973, 8.748], [9.404, 7.005, 10.116], [2.677, 5.798, 10.958], [7.318, 10.379, 5.692], [6.393, 9.026, 11.818], [4.019, 6.473, 11.62], [5.127, 9.298, 14.916], [7.854, 5.862, 6.407], [1.434, 7.113, 6.39], [9.701, 9.553, 12.909], [2.877, 8.429, 10.058], [1.994, 0.681, 6.124], [9.397, 4.352, 7.778], [0.255, 8.672, 12.084], [0.295, 2.649, 12.423], [1.26, 4.979, 10.931], [0.55, 7.306, 12.88], [10.493, 5.986, 16.269], [5.011, 2.874, 6.489], [5.503, 6.865, 6.189], [4.252, 7.87, 6.197], [7.897, 7.036, 10.77], [1.626, 9.586, 11.996], [0.707, 1.817, 11.05], [9.069, 6.907, 8.503], [4.816, 9.271, 5.481], [10.194, 8.353, 10.563], [3.615, 7.858, 12.389], [5.798, 5.269, 13.761], [2.5, 8.381, 8.545], [2.096, 2.129, 6.88], [8.59, 2.023, 6.682], [3.066, 9.103, 11.508], [5.71, 4.23, 5.908], [5.738, 3.947, 9.173], [8.589, 4.13, 13.727], [6.966, 4.171, 13.361], [5.73, 0.006, 11.624], [9.147, 5.606, 13.854], [1.685, 7.072, 8.009], [0.053, 6.23, 6.271], [9.991, 10.393, 6.398], [1.025, 9.971, 6.623], [4.723, 5.398, 12.562], [6.66, 10.376, 8.86], [6.28, 5.552, 6.695], [3.852, 8.416, 7.664], [5.303, 1.534, 5.607], [3.381, 3.003, 6.455], [5.571, 2.79, 8.034], [1.128, 8.597, 5.795], [0.508, 1.67, 13.682], [5.718, 0.02, 6.055], [2.946, 6.941, 5.704], [1.604, 2.274, 18.034], [6.257, 0.567, 14.9], [6.584, 9.092, 20.645], [6.406, 2.036, 16.318], [8.602, 8.273, 15.42], [6.581, 3.845, 20.646], [8.431, 5.26, 18.815], [8.334, 3.519, 22.457], [8.333, 8.771, 22.458], [4.831, 4.96, 20.94], [0.878, 9.03, 15.069], [1.21, -0.098, 18.839], [10.36, 1.334, 18.335], [10.082, 9.093, 20.641], [1.34, 1.077, 22.404], [8.332, 10.208, 20.931], [10.232, 6.013, 18.226], [3.062, 0.465, 18.021], [6.397, 0.921, 18.224], [10.085, 1.119, 20.45], [4.834, 1.077, 22.404], [3.08, 3.846, 20.647], [4.121, 10.316, 11.417], [9.932, 0.252, 16.668], [4.834, 10.207, 20.932], [4.916, 10.244, 18.795], [1.33, 3.517, 22.465], [3.149, 0.481, 16.055], [5.221, 6.905, 10.586], [6.583, 6.37, 20.455], [3.082, 7.623, 22.036], [10.153, 7.962, 18.13], [3.082, 2.37, 22.032], [3.111, 3.715, 18.35], [10.083, 2.373, 22.032], [6.996, 4.717, 16.726], [10.065, 0.128, 14.538], [1.328, 8.77, 22.459], [1.332, 4.958, 20.939], [10.159, 7.11, 14.71], [8.1, 0.483, 14.514], [3.085, 1.123, 20.444], [8.281, -0.056, 18.82], [2.88, 9.027, 15.584], [4.828, 3.517, 22.46], [6.536, 5.887, 18.256], [6.443, 7.969, 15.714], [10.086, 3.842, 20.646], [8.325, 1.08, 22.402], [7.318, 7.639, 17.622], [1.339, 6.33, 22.408], [1.331, 10.209, 20.931], [2.958, 8.854, 17.482], [3.087, 6.373, 20.452], [3.081, 9.098, 20.65], [10.082, 6.369, 20.455], [8.334, 6.329, 22.41], [6.412, 6.684, 14.206], [8.804, 9.094, 17.379], [6.581, 1.12, 20.446], [4.834, 8.767, 22.458], [6.583, 7.621, 22.036], [3.044, 7.041, 15.09], [8.511, 2.426, 17.907], [10.083, 7.625, 22.034], [4.799, 4.93, 18.847], [6.795, 10.027, 16.702], [6.58, 2.372, 22.03], [8.334, 4.959, 20.937], [4.833, 6.326, 22.414], [2.946, 4.667, 16.696], [4.407, 2.141, 18.167], [1.362, 4.998, 18.856], [3.922, 5.772, 15.842], [9.23, 3.195, 12.53], [5.95, 1.01, 12.863], [7.765, 3.203, 16.528], [6.538, 2.744, 12.08], [3.031, 7.76, 18.998], [8.772, 3.257, 15.106], [5.161, 6.722, 16.765]]}, "run_times": ["melt and quench of 2 cells with the learned potential PET-MAD, 64 runs (153 atoms): 1,897 to 5,195 s each on 4 vCPUs (AMD EPYC, Intel Xeon).", "r²SCAN relaxation, 127 runs (153 atoms): 91 to 842 s each on 16 vCPUs (AMD EPYC, Intel Xeon).", "HSE06 single point, 4 runs (153 atoms): 380 to 517 s each on 16 vCPUs (AMD EPYC)."]}